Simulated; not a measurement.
{"formula": "MnSeO4", "space_group": "Cmcm", "property": "core-level binding energy in X-ray photoemission", "of": {"line": "O 1s"}, "method": {"name": "r²SCAN+U (U = 1.7 eV on Mn) without the valence electrons' spin–orbit coupling, with a core electron taken out of one atom in a supercell of 48 atoms, and the valence electrons relaxed (ΔSCF)", "program": "our DFT code", "known_error": "We have set no line with a U against a measurement. Without one, r²SCAN's own energies in crystals with a gap were usually too high, by up to 1.3 eV for a 1s line and 3.8 for others."}, "notes": ["The spins were started in the crystal's antiferromagnetic order.", "Counted from the valence band's top, an energy tells as much of that top as of the atom's charge, and a spectrum that is counted from the Fermi level would lie higher.", "The sites of O are numbered as the structure lists them, and a value without a site is the mean over its atoms.", "The energies are the calculation's own, with no measured line to set their scale. In the supercell, our DFT code's search for a lower state of the electrons was off. Satellites, vibrations and surfaces are left out.", "The remaining notes are on the crystal's structure and ground state.", "In our tests on oxides of divalent Mn or Ni, the gap in r²SCAN with a U was mostly too narrow, by up to 1.8 eV.", "r²SCAN+U can choose the wrong magnetic order, or give one to a crystal that really has none."], "structure": {"cell": {"a": 5.565, "b": 8.361, "c": 6.816}, "sites": [["Mn", "4a", 0, 0, 0], ["Se", "4c", 0, 0.3539, 0.25], ["O", "8f", 0, 0.2485, 0.0489], ["O", "8g", 0.2436, 0.4706, 0.25]], "relaxed_in": "r²SCAN+U (U = 1.7 eV on Mn)", "starting_structure": "a calculated one from the Materials Project"}, "values": {"binding_energy_from_the_valence_band_top_eV": 530.19, "binding_energy_from_the_valence_band_top_by_site_eV": {"O1": 530.12, "O2": 530.26}, "counted_from": "the valence band's top"}, "ground_state": {"method": "r²SCAN+U", "program": "our DFT code", "energy_above_hull_meV_per_atom": 60, "magnetic_order": "antiferromagnetic"}, "repeats": [{"of": "a core-hole calculation", "report": ["By VASP in r²SCAN+U, with a hole in the same supercell, the binding energies of O 1s are O1 530.09 eV and O2 530.24 eV. VASP gives no absolute energies, so one constant is added to its own, which makes the codes agree for a small cell of MgO. That constant, and any corrections for the k-points and the hole's images, aren't checked."], "run_times": {"this_calculation": ["Our DFT code, r²SCAN ΔSCF core-level binding energy from a ground state and a spin-polarised core-hole run (16 atoms, 16 k-points): 3 s on 16 vCPUs (Intel Xeon)."]}}], "notes_on_the_results": {"notes": ["The same calculation in plain r²SCAN gives a mean of 530.70 eV.", "The hole leaves the supercell charged. Our DFT code adds 0.70 eV for its periodic images, with the electrons' permittivity of 3.3 to 3.6 that it gives in PBEsol+U."]}, "run_times": {"this_property": ["Our DFT code, r²SCAN+U single point (12 atoms, 36 k-points, spin-polarised): 10 s on 4 vCPUs (AMD EPYC).", "Our DFT code, PBEsol+U DFPT permittivity and Born charges with their ground state (12 atoms, 144 k-points, further k-points of its own for the field's response, spin-polarised): 41 s on 16 vCPUs (AMD EPYC).", "pydefect, image-charge correction: 1 s on 4 vCPUs (AMD EPYC).", "Our DFT code, r²SCAN+U ΔSCF core-level binding energy from a ground state and a core-hole run, 2 runs (48 atoms, 9 k-points, spin-polarised): 49 to 74 s each on 16 vCPUs (AMD EPYC).", "Our DFT code, r²SCAN single point (12 atoms, 36 k-points, spin-polarised): 9 s on 4 vCPUs (AMD EPYC).", "Our DFT code, r²SCAN ΔSCF core-level binding energy from a ground state and a core-hole run, 2 runs (48 atoms, 9 k-points, spin-polarised): 66 to 76 s each on 16 vCPUs (AMD EPYC).", "Together these used 83 vCPU-minutes."]}}